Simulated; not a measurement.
{"material": "amorphous SiO₂/largely crystalline HfO₂ with an oxide layer of Ba, at 3.6×10¹⁴ cations/cm²", "family": "thinner and thicker dipole layers between amorphous silica and largely crystalline hafnia", "design": {"dopant": "Ba", "codopant": null, "share": 50, "cations": 4}, "added_cations_1e14_per_cm2": {"Ba": 3.63}, "method": "Learned potentials made this structure. NEP89 quenched the two films, and PET-MAD relaxed them, and then, with every mass set to 25 u, melted the middle of the stack at 5000 K, held it at 3200 K for 4.5 ps, cooled it to 1400 K in 9 ps and then to 100 K, and relaxed it. r²SCAN at 500 eV (PAW, Γ point, dipole correction) then relaxed it for up to 12 steps, towards 0.12 eV/Å. Atoms tagged 0 stayed where the potentials put them, and those tagged 2 moved as one body. The undoped stacks' and crystalline oxides' values were calculated beforehand in the DFT code, with the same PAW files. A threshold shift is the vacuum step of a blank, which is the same stack with a layer of HfO₂, less this stack's. The blank's layer has as many cations as this one. What HSE06 adds to the blank is taken from a blank with eight. No cell was tested for whether bonds still join the silica to the hafnia.", "check_against_measurements": "At this dose the method failed its check. With La, Al and Y, mean shifts from the blank were 0.165 V off, where predicting no shift gives 0.166, though the three came out in the measured order. From the stack with no layer, which wasn't the check's zero, they were 0.05 V off. The measured values were interpolated or scaled from other doses, and the other elements and quantities are unchecked at this one. No measured shift was compared for Ba.", "limits": "There is no silicon channel, gate metal or fixed charge, and the layer was put at the interface by hand. The potentials have no explicit long-range electrostatics. PET-MAD's energies favour large dipoles more than r²SCAN's do, so it probably exaggerates differences between layers. The slab's free faces can set its gap. The melt's height is fixed by an assumed volume for each oxide, which the added thickness mostly repeats.", "note": "This is one small glass. Its step scatters from glass to glass by 0.6 to 1.2 V, depending on the layer, so only the mean of many is a prediction. A state's shares are as the DFT code divides it among the atoms, and another division would give other shares.", "zero_of_the_shifts": "The blank only adds HfO₂ to HfO₂, which should shift nothing, yet its vacuum step lies 0.21 ± 0.05 V from that of the stack with no layer, for an unknown cause. So the zero of these shifts is unsure by about that much, and those from the blank were mostly more negative than the measured ones.", "threshold_shift_of_all_cells_V": {"mean": -0.871, "standard_error": 0.087, "cells": 127, "mean_from_the_stack_with_no_layer": -0.658}, "r2SCAN": {"vacuum_step_hafnia_less_silica_eV": -0.864, "slab_gap_eV": 4.367, "highest_filled_state_shares": {"Si": 0.05, "O": 0.95, "Hf": 0.0, "Ba": 0.01}, "lowest_empty_state_shares": {"Si": 0.03, "O": 0.48, "Hf": 0.44, "Ba": 0.05}, "threshold_shift_V": 0.262, "largest_force_left_eV_per_angstrom": 0.055, "dopants": {"Ba": {"effective_coordination_number": 5.51, "oxygen_bond_angstrom": 2.741, "share_of_its_oxygens_on_Si": 0.82, "share_of_its_oxygens_on_Hf": 0.32}}, "Si_O_Si_bridges": 43, "oxygens_on_one_Si": 10, "O_O_bonds": 0}, "structure_from_the_learned_potentials": {"cell_angstrom": [10.5, 10.5, 28.0], "elements": "Si Si O O O O O Si O O Si O O O Si O O O Si O O Si Si O O O O Si O O O O Si O Si O Si O Si O O O O O Si O Si Si Si O O Si Si O O O O O O Si O O O O O Si O Si Si O Si O O O O Hf O Hf Hf Hf O O O O O O Hf Hf Hf O O O Hf Hf Hf O O O O O Hf O O O O Hf Hf O O Hf O Hf O O O Hf Hf O O O Hf Hf O O Hf O Hf Hf O Hf O Hf O O O O O O O O O O O O O Ba O O Ba O Ba Ba", "tags": "00011101010000001100100100011011000111101101111110000000010110110001011022212212211211211212211211212222111122221212121212111122212211111111222211111111", "positions_angstrom": [[7.484, 8.54, 6.379], [7.099, 0.85, 6.367], [1.597, 6.34, 6.036], [5.109, 1.077, 14.145], [6.738, 6.879, 11.806], [8.222, 10.425, 12.007], [4.735, 9.194, 9.045], [2.418, 9.245, 12.055], [6.748, 2.186, 5.501], [0.785, 9.266, 12.012], [2.865, 2.581, 6.504], [6.34, 3.605, 7.611], [8.898, 7.745, 6.425], [1.711, 3.65, 6.067], [1.023, 4.974, 6.678], [5.766, 0.5, 7.267], [2.282, 5.189, 12.531], [7.075, 4.203, 12.429], [5.43, 6.338, 6.142], [4.28, 2.982, 5.864], [4.786, 5.241, 12.172], [6.027, 9.98, 8.517], [9.657, 0.68, 8.197], [9.876, 2.307, 11.628], [5.428, 6.012, 7.757], [2.886, 7.628, 7.993], [1.308, 4.886, 8.28], [3.485, 4.301, 11.918], [0.912, 6.832, 10.594], [9.919, 5.189, 6.486], [6.915, 10.143, 9.953], [0.405, 6.989, 13.071], [6.574, 5.019, 8.394], [10.076, 2.051, 8.992], [5.82, 3.424, 6.07], [1.735, 2.232, 10.369], [6.419, 0.855, 15.182], [3.737, 2.863, 12.76], [1.97, 6.535, 13.434], [6.456, 7.503, 5.713], [4.501, 1.61, 10.148], [10.403, 4.44, 10.198], [7.07, 8.876, 7.927], [2.862, 7.908, 12.921], [6.364, 5.367, 11.596], [6.436, 4.832, 9.987], [0.086, 7.777, 11.655], [3.535, 1.462, 13.653], [8.459, 9.676, 10.61], [3.097, 2.569, 8.103], [2.08, 8.963, 5.907], [1.762, 10.338, 6.738], [2.645, 7.499, 6.389], [8.332, 1.097, 7.387], [2.472, 10.2, 8.181], [7.482, 9.965, 5.567], [10.321, 6.966, 8.437], [2.822, 8.965, 10.513], [4.007, 6.961, 5.699], [0.502, 5.76, 9.419], [3.057, 0.098, 12.767], [2.395, 1.121, 5.983], [9.43, 10.094, 9.377], [3.432, 4.034, 10.341], [0.201, 0.15, 7.067], [9.241, 6.435, 7.316], [7.943, 5.784, 8.007], [0.186, 2.779, 10.344], [3.154, 8.936, 8.915], [9.121, 8.2, 11.069], [3.249, 2.49, 9.722], [5.884, 4.93, 5.415], [5.441, 4.13, 20.569], [5.443, 7.631, 20.562], [7.968, 0.637, 20.763], [10.436, 7.598, 18.449], [7.966, 7.635, 20.76], [4.184, 0.63, 22.146], [5.052, 0.651, 18.476], [9.434, 4.133, 22.158], [2.714, 7.627, 20.753], [4.026, 5.859, 18.512], [3.983, 2.403, 18.599], [0.194, 0.643, 20.565], [2.352, 6.166, 14.932], [1.341, 5.864, 18.819], [4.186, 4.128, 22.152], [7.841, 2.473, 17.241], [2.537, 9.354, 17.385], [5.474, 2.382, 22.526], [9.0, 4.179, 16.888], [0.19, 4.131, 20.575], [9.434, 7.634, 22.147], [7.862, 5.869, 17.416], [0.003, 4.114, 18.414], [3.035, 2.376, 22.581], [1.292, 9.384, 18.962], [9.311, 2.398, 18.657], [0.226, 9.385, 22.509], [3.741, 7.742, 16.884], [1.603, 9.381, 21.042], [0.192, 7.629, 20.564], [2.718, 0.634, 20.756], [3.036, 9.378, 22.567], [9.308, 5.863, 18.795], [10.346, 0.615, 18.424], [5.092, 4.126, 18.403], [3.812, 4.071, 16.691], [8.285, 5.889, 22.58], [9.438, 0.635, 22.15], [5.445, 0.641, 20.567], [1.599, 2.381, 21.055], [1.258, 7.695, 16.968], [5.474, 9.382, 22.514], [3.653, 0.511, 16.965], [6.85, 5.883, 21.052], [2.535, 2.336, 17.032], [7.966, 4.134, 20.772], [1.305, 4.102, 16.882], [3.036, 5.884, 22.578], [5.123, 7.614, 18.4], [6.853, 9.385, 21.05], [1.332, 2.358, 18.822], [9.0, 7.536, 16.86], [7.839, 9.211, 17.114], [6.578, 2.397, 18.886], [4.183, 7.628, 22.142], [1.598, 5.878, 21.054], [8.287, 9.384, 22.578], [2.521, 5.913, 16.989], [0.225, 5.885, 22.526], [6.85, 2.385, 21.057], [4.017, 9.361, 18.83], [8.771, 0.613, 16.932], [6.56, 9.48, 18.692], [2.587, 1.857, 14.865], [6.521, 4.236, 16.935], [6.551, 5.87, 18.955], [9.29, 9.323, 18.61], [1.136, 0.531, 16.901], [8.287, 2.383, 22.586], [5.474, 5.882, 22.518], [0.226, 2.38, 22.529], [2.715, 4.13, 20.769], [7.021, 9.851, 15.101], [9.856, 1.052, 13.718], [7.461, 2.088, 14.954], [6.527, 7.488, 16.932], [7.048, 2.244, 10.816], [6.117, 1.115, 16.767], [5.944, 8.881, 12.738], [5.578, 4.102, 14.565]]}, "structure_after_r2SCAN": {"cell_angstrom": [10.5, 10.5, 28.0], "elements": "Si Si O O O O O Si O O Si O O O Si O O O Si O O Si Si O O O O Si O O O O Si O Si O Si O Si O O O O O Si O Si Si Si O O Si Si O O O O O O Si O O O O O Si O Si Si O Si O O O O Hf O Hf Hf Hf O O O O O O Hf Hf Hf O O O Hf Hf Hf O O O O O Hf O O O O Hf Hf O O Hf O Hf O O O Hf Hf O O O Hf Hf O O Hf O Hf Hf O Hf O Hf O O O O O O O O O O O O O Ba O O Ba O Ba Ba", "tags": "00011101010000001100100100011011000111101101111110000000010110110001011022212212211211211212211211212222111122221212121212111122212211111111222211111111", "positions_angstrom": [[7.484, 8.54, 6.379], [7.099, 0.85, 6.367], [1.597, 6.34, 6.036], [4.783, 1.155, 13.803], [6.472, 7.083, 11.488], [8.202, 10.47, 11.976], [4.735, 9.194, 9.045], [2.185, 9.267, 11.942], [6.748, 2.186, 5.501], [0.574, 9.274, 11.833], [2.865, 2.581, 6.504], [6.34, 3.605, 7.611], [8.898, 7.745, 6.425], [1.711, 3.65, 6.067], [1.023, 4.974, 6.678], [5.766, 0.5, 7.267], [2.086, 5.29, 12.204], [6.962, 4.511, 12.467], [5.43, 6.338, 6.142], [4.28, 2.982, 5.864], [4.624, 5.358, 11.99], [6.027, 9.98, 8.517], [9.657, 0.68, 8.197], [9.822, 2.354, 11.622], [5.428, 6.012, 7.757], [2.886, 7.628, 7.993], [1.308, 4.886, 8.28], [3.336, 4.425, 11.691], [0.828, 6.875, 10.549], [9.919, 5.189, 6.486], [6.888, 10.229, 9.924], [0.165, 6.984, 12.956], [6.574, 5.019, 8.394], [10.076, 2.051, 8.992], [5.82, 3.424, 6.07], [1.709, 2.293, 10.379], [6.086, 0.875, 14.802], [3.483, 3.003, 12.562], [1.745, 6.539, 13.216], [6.456, 7.503, 5.713], [4.428, 1.604, 10.225], [10.352, 4.454, 10.17], [7.07, 8.876, 7.927], [2.601, 7.968, 12.864], [6.227, 5.535, 11.488], [6.417, 4.808, 9.972], [-0.11, 7.777, 11.543], [3.226, 1.562, 13.352], [8.409, 9.719, 10.586], [3.097, 2.569, 8.103], [2.08, 8.963, 5.907], [1.762, 10.338, 6.738], [2.645, 7.499, 6.389], [8.332, 1.097, 7.387], [2.472, 10.2, 8.181], [7.482, 9.965, 5.567], [10.321, 6.966, 8.437], [2.78, 8.924, 10.484], [4.007, 6.961, 5.699], [0.479, 5.756, 9.403], [2.763, 0.17, 12.544], [2.395, 1.121, 5.983], [9.412, 10.092, 9.363], [3.407, 4.096, 10.136], [0.201, 0.15, 7.067], [9.241, 6.435, 7.316], [7.943, 5.784, 8.007], [0.148, 2.798, 10.34], [3.154, 8.936, 8.915], [8.935, 8.177, 10.962], [3.223, 2.499, 9.71], [5.884, 4.93, 5.415], [5.024, 4.083, 20.141], [5.026, 7.584, 20.135], [7.551, 0.59, 20.336], [10.046, 7.564, 18.011], [7.548, 7.588, 20.332], [3.767, 0.583, 21.719], [4.662, 0.604, 18.057], [9.017, 4.086, 21.731], [2.297, 7.58, 20.326], [3.652, 5.821, 18.139], [3.588, 2.339, 18.228], [-0.223, 0.596, 20.137], [2.173, 6.017, 14.64], [0.936, 5.814, 18.417], [3.769, 4.081, 21.724], [7.464, 2.44, 16.85], [2.172, 9.299, 16.964], [5.057, 2.335, 22.098], [8.635, 4.131, 16.474], [-0.227, 4.084, 20.148], [9.017, 7.586, 21.72], [7.498, 5.83, 17.0], [-0.396, 4.066, 17.997], [2.618, 2.329, 22.153], [0.883, 9.348, 18.515], [8.916, 2.345, 18.252], [-0.191, 9.338, 22.082], [3.383, 7.697, 16.479], [1.186, 9.334, 20.614], [-0.225, 7.582, 20.137], [2.301, 0.586, 20.328], [2.618, 9.331, 22.14], [8.919, 5.828, 18.374], [9.951, 0.559, 17.993], [4.716, 4.066, 18.036], [3.442, 4.011, 16.359], [7.868, 5.841, 22.152], [9.021, 0.587, 21.722], [5.028, 0.594, 20.139], [1.181, 2.334, 20.627], [0.894, 7.631, 16.546], [5.057, 9.334, 22.086], [3.27, 0.466, 16.541], [6.433, 5.836, 20.624], [2.164, 2.304, 16.67], [7.549, 4.087, 20.344], [0.924, 4.045, 16.483], [2.619, 5.836, 22.15], [4.754, 7.578, 17.978], [6.436, 9.338, 20.623], [0.925, 2.292, 18.402], [8.632, 7.493, 16.416], [7.45, 9.148, 16.666], [6.181, 2.343, 18.488], [3.766, 7.581, 21.714], [1.181, 5.831, 20.626], [7.87, 9.337, 22.15], [2.164, 5.848, 16.666], [-0.192, 5.838, 22.098], [6.433, 2.337, 20.629], [3.614, 9.317, 18.417], [8.404, 0.572, 16.491], [6.154, 9.434, 18.228], [2.198, 1.904, 14.516], [6.166, 4.179, 16.6], [6.169, 5.849, 18.531], [8.88, 9.274, 18.172], [0.725, 0.493, 16.437], [7.869, 2.336, 22.158], [5.057, 5.835, 22.091], [-0.191, 2.333, 22.101], [2.298, 4.082, 20.342], [6.592, 9.841, 14.734], [9.81, 1.125, 13.811], [7.152, 2.073, 14.546], [6.153, 7.426, 16.494], [7.08, 2.339, 11.095], [5.73, 1.164, 16.361], [5.565, 9.119, 12.237], [5.19, 4.233, 14.339]]}, "run_times": ["melt and quench of 2 cells with the learned potential PET-MAD, 64 runs (152 atoms): 2,449 to 5,325 s each on 4 vCPUs (AMD EPYC, Intel Xeon).", "r²SCAN relaxation, 127 runs (152 atoms): 85 to 1,193 s each on 16 vCPUs (AMD EPYC, Intel Xeon).", "HSE06 single point, 4 runs (152 atoms): 328 to 542 s each on 16 vCPUs (AMD EPYC)."]}